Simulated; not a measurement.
{"formula": "Ag5Al2", "space_group": "C2/c", "property": "plasma frequency and Fermi velocity", "method": {"name": "r²SCAN", "program": "The DFT code and BoltzTraP2 26.3.1", "known_error": "In our tests on 28 metals, its plasma frequencies missed the measured ones by 13% in the median and were mostly too high, most of all in the magnets Fe and FeSn, at 1.7 and 2.6 times the measured."}, "notes": ["BoltzTraP2 interpolated the bands from 5543 irreducible k-points. The sums over the Fermi surface are at 300 K, without spin–orbit coupling. The plasma frequency is Drude's, unscreened. All electrons are taken to have one mean free path λ, which isn't calculated. Correlations that make electrons heavier are left out."], "structure": {"cell": {"a": 12.756, "b": 4.936, "c": 7.411, "beta": 94.87}, "sites": [["Ag", "4e", 0, 0.1834, 0.25], ["Ag", "8f", 0.135, 0.1782, 0.9606], ["Ag", "8f", 0.2164, 0.3309, 0.3219], ["Al", "8f", 0.075, 0.3269, 0.6062]], "relaxed_in": "r²SCAN", "starting_structure": "a calculated one from the Alexandria database"}, "values": {"plasma_frequency_eV": 6.72, "rms_fermi_velocity_1e5_m_per_s": 10.5, "resistivity_times_mean_free_path_1e-16_ohm_m2": 11.9, "lowest_plasma_frequency_eV": 6.46, "highest_plasma_frequency_eV": 7.02, "resistivity_times_mean_free_path_along_best_axis_1e-16_ohm_m2": 10.9, "resistivity_times_mean_free_path_along_worst_axis_1e-16_ohm_m2": 12.4}, "ground_state": {"method": "r²SCAN", "program": "dft", "energy_above_hull_meV_per_atom": 19, "magnetic_order": "none"}, "notes_on_the_results": {"notes": ["The plasma frequency is 7.02 eV at 7° from a, 6.67 at 7° from the normal to the ab plane and 6.46 along b, with a root mean square of 6.72. On their own k-mesh, these sums have 0.26 states per eV and atom at the Fermi level.", "The resistivity times λ is 10.9 × 10⁻¹⁶ Ω m² at 5° from [10−1] and 12.4 across that direction, with a harmonic mean of 11.9."]}, "run_times": {"this_property": ["r²SCAN single point with band energies, 18 runs (14 atoms, 225 k-points): from 13 s (bands at 102 k-points) to 34 s (bands at 693 k-points) on 16 vCPUs (AMD EPYC), summing to 8.5 min.", "BoltzTraP2, band interpolation and Boltzmann transport, 4 runs (14 atoms, 7 bands): from 12 s (102 irreducible k-points) to 31 s (1,990 irreducible k-points) on 4 vCPUs (AMD EPYC), summing to 71 s.", "BoltzTraP2, band interpolation and Boltzmann transport (14 atoms, 7 bands, 5,543 irreducible k-points): 80 s on 32 vCPUs (AMD EPYC).", "Together these used 3.1 vCPU-hours."]}}